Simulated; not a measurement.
{"series": "Core levels of the products of the adsorption of GaMe3 on metals with adsorbed O", "what_changes": "the metal, with its usual cover of O", "about": "These values are gathered from the members' own records, and the series may have further members that aren't given here. A pair of members is compared in the methods that have both. The methods disagree on it if two put it in opposite orders, each by more than any stated margin, and it's otherwise too close to tell if one is within that margin. Signs are counted likewise. A percentage is null where the mean size is within the margin. Agreement between methods doesn't show that they're right.", "quantities": [{"quantity": "Ga 2p3/2 binding energy from the Fermi level, in eV", "methods_and_checks": ["Plane-wave PAW DFT in VASP 6.6.1, as the difference of total energies with and without a core hole, corrected on a surface for the hole's periodic images. Each functional takes the same structure, which r²SCAN+rVV10 in our DFT code relaxed, mostly from a learned potential's proposal. Each element's binding energies are tied to one measured line, so the functionals' agreement on their size shows little, and it's their changes between members that test them. The runs have a frozen core, and on our test molecules r²SCAN's 2p shifts of Al, Si, P and S were on average 6 to 7% larger than all-electron PySCF's, by up to 0.6 eV, and some metals' were off by as large a share or more. A small shift whose initial- and final-state parts nearly cancel can be off by a larger one. A member with unlike atoms of an element gives the sort that its note names. Unless the quantity names an element, that atom can be of another element from one member to the next, as the one that binds comes first. Outside metals each face has its own zero, its vacuum level, so a change of binding energy between faces includes that of their potentials, and spectra wouldn't show it as it stands. Members can differ in their site and coverage, and their own records have the known errors."], "members": [{"member": "Mo(110), with half a layer of O in threefold hollows (2×1)", "note": "2p3/2 of Ga in C2H6Ga, bonded to 2 C, and to 2 O of the surface; its sort is unchecked against measurements", "r²SCAN": 1117.45, "RPBE": 1117.37, "PBEsol": 1117.3}, {"member": "Ru(0001), with a quarter layer of O in hcp hollows (2×2)", "note": "2p3/2 of Ga in CH3Ga, bonded to C, and to 3 Ru of the surface; its sort is unchecked against measurements", "r²SCAN": 1116.22, "RPBE": 1116.23, "PBEsol": 1116.2}, {"member": "Ir(111), with a quarter layer of O in fcc hollows (2×2)", "note": "2p3/2 of Ga in CH3Ga, bonded to C, and to 3 Ir of the surface; its sort is unchecked against measurements", "r²SCAN": 1116.42, "RPBE": 1116.43, "PBEsol": 1116.4}], "agreement": {"margin": 0.1, "all methods": {"on_each_member's_sign": {"agree": 3, "disagree": 0}, "on_each_pair's_order": {"agree": 3, "disagree": 0}}, "RPBE against r²SCAN": {"on_each_member's_sign": {"agree": 3, "disagree": 0}, "on_each_pair's_order": {"agree": 3, "disagree": 0}, "mean_difference": -0.02, "mean_absolute_difference_as_percent_of_the_mean_size": 0.0, "mean_absolute_difference_in_changes_between_members_as_percent_of_their_mean_size": 7.3}, "PBEsol against r²SCAN": {"on_each_member's_sign": {"agree": 3, "disagree": 0}, "on_each_pair's_order": {"agree": 3, "disagree": 0}, "mean_difference": -0.0633, "mean_absolute_difference_as_percent_of_the_mean_size": 0.0, "mean_absolute_difference_in_changes_between_members_as_percent_of_their_mean_size": 10.6}}}, {"quantity": "shift from free GaMe3's Ga bonded to 3 C, in eV", "methods_and_checks": ["Plane-wave PAW DFT in VASP 6.6.1, as the difference of total energies with and without a core hole, corrected on a surface for the hole's periodic images. Each functional takes the same structure, which r²SCAN+rVV10 in our DFT code relaxed, mostly from a learned potential's proposal. Each element's binding energies are tied to one measured line, so the functionals' agreement on their size shows little, and it's their changes between members that test them. The runs have a frozen core, and on our test molecules r²SCAN's 2p shifts of Al, Si, P and S were on average 6 to 7% larger than all-electron PySCF's, by up to 0.6 eV, and some metals' were off by as large a share or more. A small shift whose initial- and final-state parts nearly cancel can be off by a larger one. A member with unlike atoms of an element gives the sort that its note names. Unless the quantity names an element, that atom can be of another element from one member to the next, as the one that binds comes first. Outside metals each face has its own zero, its vacuum level, so a change of binding energy between faces includes that of their potentials, and spectra wouldn't show it as it stands. Members can differ in their site and coverage, and their own records have the known errors."], "members": [{"member": "Mo(110), with half a layer of O in threefold hollows (2×1)", "note": "2p3/2 of Ga in C2H6Ga, bonded to 2 C, and to 2 O of the surface; counted from free GaMe3's Ga bonded to 3 C; its sort is unchecked against measurements", "r²SCAN": -0.62, "RPBE": -0.73, "PBEsol": -0.62}, {"member": "Ru(0001), with a quarter layer of O in hcp hollows (2×2)", "note": "2p3/2 of Ga in CH3Ga, bonded to C, and to 3 Ru of the surface; counted from free GaMe3's Ga bonded to 3 C; its sort is unchecked against measurements", "r²SCAN": -1.73, "RPBE": -1.75, "PBEsol": -1.57}, {"member": "Ir(111), with a quarter layer of O in fcc hollows (2×2)", "note": "2p3/2 of Ga in CH3Ga, bonded to C, and to 3 Ir of the surface; counted from free GaMe3's Ga bonded to 3 C; its sort is unchecked against measurements", "r²SCAN": -1.03, "RPBE": -1.11, "PBEsol": -0.94}], "agreement": {"margin": 0.1, "all methods": {"on_each_member's_sign": {"agree": 3, "disagree": 0}, "on_each_pair's_order": {"agree": 3, "disagree": 0}}, "RPBE against r²SCAN": {"on_each_member's_sign": {"agree": 3, "disagree": 0}, "on_each_pair's_order": {"agree": 3, "disagree": 0}, "mean_difference": -0.07, "mean_absolute_difference_as_percent_of_the_mean_size": 6.2, "mean_absolute_difference_in_changes_between_members_as_percent_of_their_mean_size": 8.1}, "PBEsol against r²SCAN": {"on_each_member's_sign": {"agree": 3, "disagree": 0}, "on_each_pair's_order": {"agree": 3, "disagree": 0}, "mean_difference": 0.0833, "mean_absolute_difference_as_percent_of_the_mean_size": 7.4, "mean_absolute_difference_in_changes_between_members_as_percent_of_their_mean_size": 14.4}}}, {"quantity": "C 1s binding energy from the Fermi level, in eV", "methods_and_checks": ["Plane-wave PAW DFT in VASP 6.6.1, as the difference of total energies with and without a core hole, corrected on a surface for the hole's periodic images. Each functional takes the same structure, which r²SCAN+rVV10 in our DFT code relaxed, mostly from a learned potential's proposal. Each element's binding energies are tied to one measured line, so the functionals' agreement on their size shows little, and it's their changes between members that test them. The runs have a frozen core, and on our test molecules r²SCAN's 2p shifts of Al, Si, P and S were on average 6 to 7% larger than all-electron PySCF's, by up to 0.6 eV, and some metals' were off by as large a share or more. A small shift whose initial- and final-state parts nearly cancel can be off by a larger one. A member with unlike atoms of an element gives the sort that its note names. Unless the quantity names an element, that atom can be of another element from one member to the next, as the one that binds comes first. Outside metals each face has its own zero, its vacuum level, so a change of binding energy between faces includes that of their potentials, and spectra wouldn't show it as it stands. Members can differ in their site and coverage, and their own records have the known errors."], "members": [{"member": "Mo(110), with half a layer of O in threefold hollows (2×1)", "note": "1s of C in CH3, bonded to 3 H, and to 3 Mo of the surface; its sort is unchecked against measurements", "r²SCAN": 283.76, "RPBE": 283.85, "PBEsol": 283.91}, {"member": "Ru(0001), with a quarter layer of O in hcp hollows (2×2)", "note": "1s of C in CH3, bonded to 3 H, and to Ru of the surface; its sort is unchecked against measurements", "r²SCAN": 282.42, "RPBE": 282.55, "PBEsol": 282.58}, {"member": "Ir(111), with a quarter layer of O in fcc hollows (2×2)", "note": "1s of C in CH3, bonded to 3 H, and to Ir of the surface; its sort is unchecked against measurements", "r²SCAN": 282.62, "RPBE": 282.76, "PBEsol": 282.79}], "agreement": {"margin": 0.1, "all methods": {"on_each_member's_sign": {"agree": 3, "disagree": 0}, "on_each_pair's_order": {"agree": 3, "disagree": 0}}, "RPBE against r²SCAN": {"on_each_member's_sign": {"agree": 3, "disagree": 0}, "on_each_pair's_order": {"agree": 3, "disagree": 0}, "mean_difference": 0.12, "mean_absolute_difference_as_percent_of_the_mean_size": 0.0, "mean_absolute_difference_in_changes_between_members_as_percent_of_their_mean_size": 3.7}, "PBEsol against r²SCAN": {"on_each_member's_sign": {"agree": 3, "disagree": 0}, "on_each_pair's_order": {"agree": 3, "disagree": 0}, "mean_difference": 0.16, "mean_absolute_difference_as_percent_of_the_mean_size": 0.1, "mean_absolute_difference_in_changes_between_members_as_percent_of_their_mean_size": 1.5}}}, {"quantity": "shift from free GaMe3's C bonded to 3 H and Ga, in eV", "methods_and_checks": ["Plane-wave PAW DFT in VASP 6.6.1, as the difference of total energies with and without a core hole, corrected on a surface for the hole's periodic images. Each functional takes the same structure, which r²SCAN+rVV10 in our DFT code relaxed, mostly from a learned potential's proposal. Each element's binding energies are tied to one measured line, so the functionals' agreement on their size shows little, and it's their changes between members that test them. The runs have a frozen core, and on our test molecules r²SCAN's 2p shifts of Al, Si, P and S were on average 6 to 7% larger than all-electron PySCF's, by up to 0.6 eV, and some metals' were off by as large a share or more. A small shift whose initial- and final-state parts nearly cancel can be off by a larger one. A member with unlike atoms of an element gives the sort that its note names. Unless the quantity names an element, that atom can be of another element from one member to the next, as the one that binds comes first. Outside metals each face has its own zero, its vacuum level, so a change of binding energy between faces includes that of their potentials, and spectra wouldn't show it as it stands. Members can differ in their site and coverage, and their own records have the known errors."], "members": [{"member": "Mo(110), with half a layer of O in threefold hollows (2×1)", "note": "1s of C in CH3, bonded to 3 H, and to 3 Mo of the surface; counted from free GaMe3's C bonded to 3 H and Ga; its sort is unchecked against measurements", "r²SCAN": -0.72, "RPBE": -0.81, "PBEsol": -0.61}, {"member": "Ru(0001), with a quarter layer of O in hcp hollows (2×2)", "note": "1s of C in CH3, bonded to 3 H, and to Ru of the surface; counted from free GaMe3's C bonded to 3 H and Ga; its sort is unchecked against measurements", "r²SCAN": -1.95, "RPBE": -1.99, "PBEsol": -1.79}, {"member": "Ir(111), with a quarter layer of O in fcc hollows (2×2)", "note": "1s of C in CH3, bonded to 3 H, and to Ir of the surface; counted from free GaMe3's C bonded to 3 H and Ga; its sort is unchecked against measurements", "r²SCAN": -1.24, "RPBE": -1.32, "PBEsol": -1.15}], "agreement": {"margin": 0.1, "all methods": {"on_each_member's_sign": {"agree": 3, "disagree": 0}, "on_each_pair's_order": {"agree": 3, "disagree": 0}}, "RPBE against r²SCAN": {"on_each_member's_sign": {"agree": 3, "disagree": 0}, "on_each_pair's_order": {"agree": 3, "disagree": 0}, "mean_difference": -0.07, "mean_absolute_difference_as_percent_of_the_mean_size": 5.4, "mean_absolute_difference_in_changes_between_members_as_percent_of_their_mean_size": 4.1}, "PBEsol against r²SCAN": {"on_each_member's_sign": {"agree": 3, "disagree": 0}, "on_each_pair's_order": {"agree": 3, "disagree": 0}, "mean_difference": 0.12, "mean_absolute_difference_as_percent_of_the_mean_size": 9.2, "mean_absolute_difference_in_changes_between_members_as_percent_of_their_mean_size": 5.7}}}, {"quantity": "shift from the substrate's own line, of a surface atom that the species has changed, in eV", "methods_and_checks": ["Plane-wave PAW DFT in VASP 6.6.1, as the difference of total energies with and without a core hole, corrected on a surface for the hole's periodic images. Each functional takes the same structure, which r²SCAN+rVV10 in our DFT code relaxed, mostly from a learned potential's proposal. Each element's binding energies are tied to one measured line, so the functionals' agreement on their size shows little, and it's their changes between members that test them. The runs have a frozen core, and on our test molecules r²SCAN's 2p shifts of Al, Si, P and S were on average 6 to 7% larger than all-electron PySCF's, by up to 0.6 eV, and some metals' were off by as large a share or more. A small shift whose initial- and final-state parts nearly cancel can be off by a larger one. A member with unlike atoms of an element gives the sort that its note names. Unless the quantity names an element, that atom can be of another element from one member to the next, as the one that binds comes first. Outside metals each face has its own zero, its vacuum level, so a change of binding energy between faces includes that of their potentials, and spectra wouldn't show it as it stands. Members can differ in their site and coverage, and their own records have the known errors."], "members": [{"member": "Mo(110), with half a layer of O in threefold hollows (2×1)", "note": "3d5/2 of surface Mo bonded to O and 10 Mo, and to C of the species; its sort is unchecked against measurements", "r²SCAN": 0.26, "RPBE": 0.22, "PBEsol": 0.21}, {"member": "Ru(0001), with a quarter layer of O in hcp hollows (2×2)", "note": "3d5/2 of surface Ru bonded to 9 Ru, and to C of the species; its sort is unchecked against measurements", "r²SCAN": -0.37, "RPBE": -0.34, "PBEsol": -0.33}, {"member": "Ir(111), with a quarter layer of O in fcc hollows (2×2)", "note": "4f7/2 of surface Ir bonded to 9 Ir, and to C of the species; its sort is unchecked against measurements", "r²SCAN": -0.44, "RPBE": -0.42, "PBEsol": -0.42}], "agreement": {"margin": 0.1, "all methods": {"on_each_member's_sign": {"agree": 3, "disagree": 0}, "on_each_pair's_order": {"agree": 2, "disagree": 0, "too_close_to_tell": 1}}, "RPBE against r²SCAN": {"on_each_member's_sign": {"agree": 3, "disagree": 0}, "on_each_pair's_order": {"agree": 2, "disagree": 0, "too_close_to_tell": 1}, "mean_difference": 0.00333, "mean_absolute_difference_as_percent_of_the_mean_size": 8.4, "mean_absolute_difference_in_changes_between_members_as_percent_of_their_mean_size": 10.0}, "PBEsol against r²SCAN": {"on_each_member's_sign": {"agree": 3, "disagree": 0}, "on_each_pair's_order": {"agree": 2, "disagree": 0, "too_close_to_tell": 1}, "mean_difference": 0.00333, "mean_absolute_difference_as_percent_of_the_mean_size": 10.3, "mean_absolute_difference_in_changes_between_members_as_percent_of_their_mean_size": 12.9}}}]}